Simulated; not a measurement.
{"formula": "Y3Mg3IrCu2", "space_group": "P-62m", "property": "electric field gradients and quadrupole couplings", "method": {"name": "r²SCAN", "program": "dft", "known_error": "These runs use's own PAW data, which differ from the ground state's."}, "notes": ["The gradients are for atoms at rest. Vzz is the tensor's principal value of largest size. A coupling is the size of eQVzz/h, for the isotope's tabulated quadrupole moment Q (Stone, IAEA, INDC(NDS)-0833, 2021).", "Spin–orbit coupling is left out, which can move the gradients at and beside Ir. In our tests it moved some heavy elements' by next to nothing, and Bi's in Bi₂Se₃ by over half."], "caution": "Some of these results are doubtful; see the notes after them.", "structure": {"cell": {"a": 7.231, "c": 4.228}, "sites": [["Y", "3f", 0.4046, 0, 0], ["Mg", "3g", 0.7602, 0, 0.5], ["Ir", "1a", 0, 0, 0], ["Cu", "2d", "1/3", "2/3", 0.5]], "relaxed_in": "r²SCAN", "starting_structure": "a calculated one from the Open Quantum Materials Database"}, "values": {"sites": {"Y": {"Vzz_1e21_V_per_m2": 1.72, "asymmetry": 0.28}, "Mg": {"Vzz_1e21_V_per_m2": 1.13, "asymmetry": 0.05, "isotope": "25Mg", "quadrupole_coupling_size_MHz": 5.44, "highest_NQR_line_MHz": 1.63}, "Ir": {"Vzz_1e21_V_per_m2": 4.59, "asymmetry": 0.0, "Vzz_axis": "along c", "isotope": "191Ir", "quadrupole_coupling_size_MHz": 90.5, "highest_NQR_line_MHz": 45.2}, "Cu": {"Vzz_1e21_V_per_m2": 0.44, "asymmetry": 0.0, "isotope": "63Cu", "quadrupole_coupling_size_MHz": 2.36, "highest_NQR_line_MHz": 1.18}}}, "ground_state": {"method": "r²SCAN", "program": "dft", "energy_above_hull_meV_per_atom": 31, "magnetic_order": "none"}, "notes_on_the_results": {"notes": ["By Löwdin's projections in the DFT code, Ir's d orbitals hold 8.54 electrons, and dxy + dx²−y² − (dxz + dyz)/2 − dz² is −0.10, with z along the axis of Vzz. These counts move charge from anions to cations, so they compare only between sites with like neighbours, and to about 0.03 electron. A positive imbalance makes Vzz more positive, but uneven p orbitals, which aren't counted, often outweigh it.", "The gradient at Ir is less sure than the known error says.", "At Y, Mg and Cu, a coarser mesh of k-points may change the gradient by up to a quarter, or by 0.04 × 10²¹ V/m² where it is small."]}, "run_times": {"this_property": ["r²SCAN single point with electric field gradients (9 atoms, 2,736 k-points): 91 s on 4 vCPUs (Intel Xeon).", "r²SCAN single point with electric field gradients on a coarser k-mesh as a check (9 atoms, 1,215 k-points): 43 s on 4 vCPUs (Intel Xeon).", "r²SCAN single point (9 atoms, 588 k-points): 46 s on 4 vCPUs (AMD EPYC).", "Together these used 12 vCPU-minutes."]}}